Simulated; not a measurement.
{"formula": "BaFe2Se3", "space_group": "Pnma", "property": "sound speeds, the Debye temperature, and rough estimates of the thermal conductivity", "method": {"name": "Christoffel's equation for sound, starting from the crystal as relaxed in AM05", "program": "VASP 6.6.1", "in_general": "The elastic constants, from strained cells in the ground state's own method, give the speeds and the Debye temperature. Cahill's model gives the conductivity of a glass, and Slack's formula a rough one for the crystal, with no scattering calculated and the anharmonicity guessed from Poisson's ratio. In our test on 51 measured crystals, with r²SCAN's elastic constants, Slack's was typically off by a factor of 2.6, either way. The ground state's own program gives the stresses. Our own scripts fit the elastic constants to them, and apply the published formulas.", "caveats": ["The ground state's runs didn't search the filling of the open d or f shell, so a state of lower energy, perhaps with a gap, may have been missed."]}, "values": {"longitudinal_sound_speed_of_a_polycrystal_in_km/s": null, "shear_sound_speed_of_a_polycrystal_in_km/s": null, "Debye_mean_of_the_sound_speeds_in_km/s": null, "highest_sound_speed_in_any_direction_in_km/s": null, "lowest_sound_speed_in_any_direction_in_km/s": null, "acoustic_impedance_of_a_polycrystal_in_MRayl": null, "Debye_temperature_from_the_elastic_constants_in_K": null, "least_lattice_thermal_conductivity_at_300_K_by_Cahill's_model_in_W/(m_K)": null, "lattice_thermal_conductivity_at_300_K_by_Slack's_formula_in_W/(m_K)": null}, "structure": {"cell": {"a": 11.559, "b": 5.306, "c": 8.926}, "sites": [["Ba", "4c", 0.1861, 0.25, 0.022], ["Fe", "8d", 0.0065, 0.0012, 0.3503], ["Se", "4c", 0.1156, 0.25, 0.5095], ["Se", "4c", 0.3577, 0.25, 0.7297], ["Se", "4c", 0.3945, 0.25, 0.3092]], "relaxed_in": "AM05", "starting_structure": "a measured one from the Crystallography Open Database"}, "notes_on_the_results": {"notes": ["Sound, from the elastic constants by VASP's AM05: not settled, since a strained cell's calculation failed."]}, "run_times": {"this_calculation": ["The learned potential PET-OMat, finite-difference Hessian to precondition DFT's relaxation, 5 runs (48 atoms): 13 to 22 s each on 4 vCPUs (AMD EPYC), summing to 92 s.", "VASP, AM05 relaxation in a fixed cell for the elastic constants, unfinished (48 atoms, 144 k-points, spin-polarised): 5.0 h on 32 vCPUs (AMD EPYC).", "Together these used 160 vCPU-hours."]}}